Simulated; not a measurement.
{"property": "migration barrier, by several methods", "host": "Al2O3", "host_structure": "θ-phase", "defect": "interstitial K", "charge": 1, "unpaired_electrons": 0, "definition": "The highest point of the lowest path that was found on which the guest can travel without end in at least one direction, counted from the defect's lowest form (a form is a relaxed local minimum), at a fixed charge and spin. As for diffusion in equilibrium, the path needn't pass through that form, though a guest that starts there has to get out of it first. The guest may take a host atom's site while that atom stays beside it (within 3.3 Å for the lowest form, unless the path has a lower one, and about 4.7 Å on the way, or 0.3 Å more in the larger cell). It leaves out the energy to form the defect, and any trapping at others. That path is r²SCAN's, for travel along [0 1 0]. Only this charge was tried. It needn't be the stable one at a given Fermi level.", "in_every_method": "The structures are r²SCAN's, in fixed supercells on the host's r²SCAN lattice, and the other methods' values are at those. A method shares the doubts of those that it builds on. There is no zero-point, thermal or spin–orbit term, and the two functionals have no added dispersion term. The values are for supercells with no spin polarisation, and a state with opposite moments on two parts of the defect can be lower. A charged cell has a uniform background, and no correction, which would nearly cancel in a barrier.", "check_against_measurements": "The only measured barriers of interstitials in oxides were of H, Li and He in TiO₂, SnO₂ and In₂O₃. The methods agreed far better with each other than with those. The search can miss a lower form or path, which no later method would mend, and a measured barrier can include trapping or be along a harder direction.", "methods": [{"method": "r²SCAN", "program": "dft", "how": "Plane-wave PAW DFT, on the host's r²SCAN lattice, with the supercell fixed and all atoms free. Forms were relaxed from many starts and joined by climbing-image elastic bands, in r²SCAN at 420 eV, in 100 sites with one mean-value k-point. The search then went on from its low forms and hops in 240 sites with the Γ point. In all it took 150 relaxations and 132 bands in r²SCAN. r²SCAN's barrier is from single points on the deciding structures, at 520 eV with one mean-value k-point. Those runs were made earlier, and aren't among the times below.", "known_error": "It missed 5 measured barriers in oxides by 0.42 eV on average (at worst 1.16 too low).", "barrier_eV": 0.74}, {"method": "HSE06", "program": "dft", "how": "r²SCAN's value, plus the change from r²SCAN to HSE06 in self-consistent single points, in 100 sites at 520 eV with one mean-value k-point.", "known_error": "It missed 5 measured barriers in oxides by 0.44 eV on average (at worst 1.17 too low).", "barrier_eV": 0.77}, {"method": "RPA+ on r²SCAN's orbitals", "program": "dft", "how": "r²SCAN's value, plus the change from r²SCAN to exact exchange with random-phase correlation and a local short-range correction, evaluated once on r²SCAN's orbitals. That is for the whole cell of 100 sites at 500 eV, without the cores' correlation, at the one k-point (½, ½, 0).", "known_error": "It missed 5 measured barriers in oxides by 0.47 eV on average (at worst 1.16 too low). Another k-point moved its change by up to 0.24 eV in a test with a small gap, and by 0.03 or less in four others.", "barrier_eV": 0.75, "each_run_with_its_scf": ["9.9 minutes on 32 vCPUs, with 18 GiB", "9.4 minutes on 32 vCPUs, with 18 GiB"]}, {"method": "RPA+ on HSE06's orbitals", "program": "dft", "how": "HSE06's value, plus the change from HSE06 to exact exchange with random-phase correlation and a local short-range correction, evaluated once on HSE06's orbitals. That is for the whole cell of 100 sites at 500 eV, without the cores' correlation, at the one k-point (½, ½, 0).", "known_error": "It missed 5 measured barriers in oxides by 0.47 eV on average (at worst 1.16 too low). Other k-points moved its change by up to 0.05 eV in five hops in Si and Ge.", "barrier_eV": 0.76, "each_run_with_its_scf": ["13.7 minutes on 32 vCPUs, with 28 GiB", "14.2 minutes on 32 vCPUs, with 28 GiB"]}, {"method": "CCSD(T) embedded in RPA+", "program": "dft", "how": "The value in RPA+ on HSE06's orbitals, plus the change when coupled cluster with singles, doubles and perturbative triples replaces it for 88 electrons on and around 1 K, 1 Al and 10 O, in the same cell and at the same k-point. It keeps about 8 to 11 virtual natural orbitals for each occupied one, with an MP2 correction for more. The rest of the crystal stays in RPA+.", "known_error": "It missed 5 measured barriers in oxides by 0.46 eV on average (at worst 1.13 too low). A larger region or more virtual orbitals moved it by up to 0.03 eV in five simple closed-shell hops.", "barrier_eV": 0.77, "each_run_with_its_scf_and_rpa": ["74.4 minutes on 60 vCPUs, with 62 GiB", "89.3 minutes on 60 vCPUs, with 63 GiB"]}], "warnings_in_those_runs": {"correlation_precision": "With these settings, the correlated method runs partly below double precision."}, "structures": {"about": "r²SCAN's places in the smaller cell, in Å, of the atoms near the change, at the minimum and then at the saddle, where like atoms are paired by nearness. The saddle needn't lie beside the minimum, so the arrows needn't show a single hop, and an atom's periodic image may be nearer to the guest than the place that is shown. A star marks CCSD(T)'s region.", "unit_cell_ang": [[11.807, 0.0, 0.0], [0.0, 2.909, 0.0], [-1.365, 0.0, 5.451]], "supercell_ang": [[4.539, -7.273, 5.451], [-4.539, -7.273, -5.451], [2.729, 0.0, -10.903]], "atoms": ["K* 0.00 0.00 0.00 → -0.59 -0.24 -0.65", "Al* 1.75 0.00 2.18 → 1.50 0.02 1.00", "O* 2.17 1.43 1.21 → 2.22 1.55 1.25", "O* 2.18 -1.43 1.21 → 2.22 -1.53 1.23", "O* 1.70 0.00 -1.23 → 1.53 0.03 -0.81", "O* -0.05 0.00 2.31 → -0.08 -0.01 1.96", "O* 3.70 0.00 2.82 → 3.82 0.00 2.86", "O* 1.68 -1.31 3.78 → 1.57 -1.42 3.78", "O* 1.68 1.31 3.78 → 1.57 1.42 3.78", "O* -1.82 -1.44 0.36 → -2.06 -1.53 0.37", "O* -0.72 -1.40 -2.53 → -0.77 -1.47 -2.62", "O* -1.82 1.45 0.36 → -1.83 1.48 0.32", "Al 2.77 0.00 4.37 → 2.53 0.00 4.11", "O -0.72 1.41 -2.53 → -0.73 1.44 -2.53", "Al -2.13 1.48 -1.39 → -2.17 1.58 -1.43", "Al -2.13 -1.48 -1.39 → -2.68 -1.53 -1.28", "Al -2.17 0.00 1.58 → -2.12 0.01 1.59", "Al 1.31 -1.51 -2.12 → 1.31 -1.52 -2.08", "O -3.03 0.00 -1.65 → -3.04 0.10 -1.73", "Al 4.02 -1.49 1.39 → 4.04 -1.48 1.50", "Al 4.01 1.49 1.39 → 4.04 1.50 1.50", "O 4.26 0.00 0.31 → 4.28 0.00 0.36", "Al -0.35 -1.43 3.51 → -0.27 -1.45 3.41", "Al -0.35 1.43 3.51 → -0.26 1.44 3.42", "Al 1.31 1.51 -2.12 → 1.30 1.51 -2.02", "Al 1.22 2.86 0.87 → 1.21 2.93 0.88", "Al 1.22 -2.86 0.86 → 1.22 -2.92 0.88", "O 0.83 -2.84 -0.85 → 0.85 -2.84 -0.83", "O 0.83 2.84 -0.85 → 0.84 2.87 -0.83", "Al 3.57 0.00 -1.35 → 3.78 0.01 -1.34", "Al -0.59 0.00 -3.94 → -0.59 -0.04 -3.91", "O 1.25 0.00 -3.53 → 1.30 0.00 -3.32"]}, "run_times": ["r²SCAN single point, in the DFT code, 2 runs (101 atoms): 10 s each on 16 vCPUs (AMD EPYC).", "HSE06 single point, in the DFT code, 2 runs (101 atoms): 31 to 34 s each on 16 vCPUs (AMD EPYC).", "RPA+ single point on r²SCAN's orbitals, in the DFT code, 2 runs (101 atoms): 569 to 597 s each on 32 vCPUs (AMD EPYC).", "RPA+ single point on HSE06's orbitals, in the DFT code, 2 runs (101 atoms): 821 to 851 s each on 32 vCPUs (AMD EPYC).", "CCSD(T) within RPA+ single point on HSE06's orbitals, in the DFT code, 2 runs (101 atoms): 4,466 to 5,359 s each on 60 vCPUs (Intel Xeon)."]}